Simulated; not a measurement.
{"formula": "Ac3Si2S8I", "space_group": "C2/c", "property": "point defect", "of": {"defect": "S vacancy", "site": ["S", "8f", 0.2223, 0.4313, 0.4146]}, "method": {"name": "HSE06 supercell at one k-point, with the atoms held where r²SCAN+rVV10 left them after a search in PBEsol, and corrected for its size", "program": "VASP 6.6.1, with our DFT code for the band gap and the permittivities, and pydefect 0.10.1 for the correction", "known_error": "Seven anion vacancies' levels were 0.5 eV from measured ones on average."}, "notes": ["Charges from +2 to −2 were calculated, in a supercell of 84 atoms whose images lie 11.1 Å apart. There, at one mean-value k-point, away from Γ, VASP relaxed twelve defect structures with PBEsol, and then, with r²SCAN+rVV10, the best at each charge that the defect held. A relaxation stops, often at its first step in the second functional, once it is predicted to gain under 4 meV more in the first or 8 meV in the second, and that gain is counted. One that runs out of steps may have up to 50 meV left. The size correction (after Kumagai and Oba) uses a static permittivity of 10.8 to 12.1 by axis. Of three sites it is on the one that is lowest at a charge of +2, by 0.10 and 0.41 eV in PBEsol. Its other charges were started only there, and on another site its levels may differ. Of the four sites that S has, only three were calculated.", "Only the nearest neighbours are listed, so longer bonds may be left out.", "The remaining notes are on the crystal's structure and ground state.", "The gap in r²SCAN+rVV10 is typically 20 to 30% too narrow, by our tests."], "caution": "Some of these results are doubtful; see the notes after them.", "structure": {"cell": {"a": 16.533, "b": 8.113, "c": 11.149, "beta": 98.15}, "sites": [["Ac", "4e", 0, 0.0891, 0.25], ["Ac", "8f", 0.1953, 0.3831, 0.6782], ["Si", "8f", 0.1599, 0.0374, 0.0304], ["S", "8f", 0.0702, 0.1467, 0.5416], ["S", "8f", 0.1457, 0.2379, 0.1461], ["S", "8f", 0.1515, 0.1042, 0.8459], ["S", "8f", 0.2223, 0.4313, 0.4146], ["I", "4e", 0, 0.5155, 0.25]], "relaxed_in": "r²SCAN+rVV10", "starting_structure": "a guess, made by putting other elements into another crystal's structure, and relaxing or resizing it with learned potentials"}, "values": {"host_band_gap_eV": 4.01, "stable_charges": [2, 0, -2], "further_charges_may_be_stable": true, "transition_levels": [{"charges": "+2/0", "above_valence_band_eV": 1.62, "below_conduction_band_eV": 2.39}, {"charges": "0/-2", "above_valence_band_eV": 3.67, "below_conduction_band_eV": 0.34}]}, "ground_state": {"method": "r²SCAN+rVV10", "program": "our DFT code", "energy_above_hull_meV_per_atom": 0, "magnetic_order": "none"}, "notes_on_the_results": {"notes": ["VASP then ran HSE06 on five of the defect's structures and on the perfect cell, with the atoms held. Those are the states that were stable in r²SCAN or might become so, and the hybrid hasn't tested any other charge. The valence-band top is the perfect cell's highest level, moved by r²SCAN's step from its k-point to the true top, and the gap of 4.0 eV is HSE06's by our DFT code. These values leave out spin–orbit coupling, which narrows the ground state's gap by 0.08 eV.", "As the Fermi level rises through the gap, the defect's charge goes from +2 to 0, then −2. (+2/0) lies 1.62 eV above the valence-band top and 2.39 eV below the conduction-band bottom. It takes more than one electron at once (negative U), and there the charge +1 lies 0.24 eV higher. (0/−2) lies 3.67 eV above the valence-band top and 0.34 eV below the conduction-band bottom. It takes more than one electron at once, but there the charge −1 lies 0.04 eV higher, so near that a negative U isn't shown.", "Counting from the valence-band top, the study from r²SCAN+rVV10's energies, in the same gap, has (+2/0) at 1.55 eV; (0/−1) at 3.65 eV; (−1/−2) at 3.68 eV.", "At a charge of +2, one Si atom nearby moves 1.2 Å away from the site, and then has 4 S at 2.07 to 2.34 Å. At a charge of 0, its nearest Si (at first 2.14 Å away) moves about 0.35 Å inwards. At a charge of −2, its nearest Si (at first 2.14 Å away) moves about 0.8 Å inwards.", "The study in r²SCAN has these doubts, which the hybrid hasn't tested. With the Fermi level at the conduction-band bottom, Si on S's site and a distant vacancy of Si together cost 2.5 eV less, so there this vacancy may turn into such a pair.", "HSE06 often makes so wide a gap too narrow, by a few tenths of an eV or, in the widest, by over 2 eV, so levels may lie further from one edge or both than is given, and one just inside the true gap may be missed."]}, "run_times": {"this_property": ["Our DFT code, r²SCAN single point (28 atoms, 18 k-points): 1.7 min on 4 vCPUs (Intel Xeon).", "Our DFT code, r²SCAN single point (28 atoms, 64 k-points): 20 s on 16 vCPUs (AMD EPYC).", "Our DFT code, r²SCAN single point with band energies, 4 runs (28 atoms): from 19 s (18 k-points, bands at 24 k-points) to 1.9 min (18 k-points, bands at 50 k-points) on 16 vCPUs, summing to 3.4 min.", "Our DFT code, HSE06 single point with band energies (28 atoms, 9 k-points, bands at 1 k-point): 5.7 min on 32 vCPUs (Intel Xeon).", "Our DFT code, r²SCAN DFPT Γ-point phonons, permittivity and Born charges with their ground state (28 atoms, 18 k-points, 144-point k-mesh for the field's response in a reduced basis): 85 min on 16 vCPUs (Intel Xeon).", "pydefect, finite-size charge corrections, 18 runs: 2 to 5 s each on 4 vCPUs (Intel Xeon), summing to 40 s.", "Its runs, timed or not, include those on the perfect crystal, and the semilocal search for the defect's structures."]}}